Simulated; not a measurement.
{"fragment": "CH3C", "formula": "C2H3", "face": "Ru(10-11)", "about": "Part of a network of reactions for the thermal atomic layer deposition of Ru on itself. The slab was cut from the crystal at rev-vdW-DF2's lattice (a = 2.711, c = 4.276 Å), and is 6.5 Å thick, with its lowest 50% of atoms held. In rev-vdW-DF2 its surface energy is 10% above that of the lowest face that was tried, (0001). In rev-vdW-DF2's tests of this slab with Cl, CO and an adatom, a finer k-mesh than the energies' moved an energy of adsorption by up to 0.02 eV (1.0%), a wider cell (where the site was the same) by 0.008 eV (0.4%), and more held layers by 0.09 eV (4.8%), where the percentages are of those energies' mean size.", "method": "Plane-wave PAW DFT. rev-vdW-DF2 made the structures and vibrations, from starts that learned potentials proposed, and r²SCAN+rVV10, optB88-vdW and RPBE are single points on those structures. optB88-vdW is close kin to rev-vdW-DF2, so their agreement shows little, and RPBE has no dispersion, so it binds large fragments too weakly. A star marks what is adsorbed. Each fragment is alone in its cell on a clean face, where a film that grows is crowded and rough. Energies are electronic, with no zero-point energy unless they say so. The slab is Ru56, with its lowest 28 atoms held, in a cell of 0.93 nm² by 22.5 Å, with a dipole correction. Its k-mesh is 2×2 shifted for structures and 3×3 for energies, which are extrapolated from a Gaussian smearing of 0.2 eV. Each energy had a search for lower electronic states. rev-vdW-DF2's also tested for a magnet, and the other methods have spin only where it found one. Free molecules and solids were relaxed in rev-vdW-DF2 too, in cells and meshes of their own, and each method has one cutoff for them and the slab. Atoms count as bonded within 1.22 times the sum of their covalent radii plus 0.1 Å, and hollows of different stacking aren't told apart. Wavenumbers are with the slab held still, so by the reduced mass the stretch of a bond to one of its atoms is too low, by up to about half where that atom is much the lighter.", "search": "The learned potential PET-MAD relaxed 40 starts, which were made by docking it at random sites. It then tried 16 changes to the lowest. Another learned potential relaxed 96 more starts. DFT relaxed 3 of the proposed structures.", "known_errors": ["Against 9 binding energies of H, O and small molecules on Ru, Rh and Ir, derived from measurements, the mean absolute error was 0.33 eV (29% of the mean size) in rev-vdW-DF2, 0.49 (43%) in r²SCAN+rVV10, 0.33 (29%) in optB88-vdW and 0.29 (25%) in RPBE. In rev-vdW-DF2, all of them were too strong. RPBE's error is mostly that of NH₃ and two alkanes, which it binds too weakly or not at all. In rev-vdW-DF2, 7 differences between them of over 0.2 eV (0.61 on average) were 25% off, and 100% had the right sign. So rev-vdW-DF2 missed our pass mark (0.2 eV and 25%, with differences under 50% off and 85% right in sign). Trends between faces are barely tested. No measured case had a halogen, a precursor or a large ligand, or was on Mo or a compound.", "A random 75 early fragments were searched again, about three times as hard and from another seed. In rev-vdW-DF2 that found a state over 0.1 eV lower (3% of a mean formation energy) in 6 of them, by at most 0.8 eV. The larger ones among them had had about 50 to 65 starts on PET-MAD, where later ones have 112."], "formation_energy_eV": {"reaction": "2 CH4(g) → CH3C* + 2.5 H2(g)", "rev-vdW-DF2": 0.43, "r²SCAN+rVV10": 0.49, "optB88-vdW": 0.52, "RPBE": 1.2, "range": "0.77 eV, 117% of their mean size (0.09 eV without RPBE)", "signs": "agree"}, "in_rev-vdW-DF2": {"bonded": "C to 4 Ru", "bonds_to_the_slab_Å": {"C1–Ru(s)": [2.12, 2.13, 2.17, 2.17]}, "own_bonds_Å": {"C1–C2": 1.52, "C2–H3": 1.1, "C2–H4": 1.1, "C2–H5": 1.1}, "bader_charge_e": -0.51, "bader_charges_e": {"C1": -0.59, "C2": 0.01, "H3": 0.02, "H4": 0.03, "H5": 0.02}, "work_function_eV": {"clean": 5.2, "with_it": 4.84}, "d_band_centre_of_the_bonded_atoms_when_clean_eV": -1.38, "largest_move_of_a_slab_atom_Å": 0.06, "wavenumbers_cm-1": "74 139 146 331 399 400 950 958 995 1330 1388 1400 2890 2946 2973", "poses_and_their_eV_above_it_on_the_structures_mesh": [["C to 4 Ru", 0.0], ["C to 3 Ru", 0.31], ["C to 3 Ru", 0.38]], "structure_Å": "C1 0.00 0.00 0.90; C2 0.03 -0.01 2.42; H3 -0.42 0.90 2.84; H4 1.07 -0.08 2.80; H5 -0.52 -0.87 2.83; Ru(s) 1.29 1.32 -0.23; Ru(s) 1.29 -1.32 -0.23; Ru(s) -1.37 1.37 0.03; Ru(s) -1.36 -1.38 0.03"}, "run_times": ["a search for a fragment's poses with the learned potential PET-MAD (61 atoms): 200 s on 16 vCPUs (Intel Xeon).", "relaxations with a learned potential, and not DFT (61 atoms): 11 s on one shared H100.", "rev-vdW-DF2 relaxation of a slab, 4 runs (56 to 61 atoms): 27 to 92 s each on 16 vCPUs (AMD EPYC, Intel Xeon).", "rev-vdW-DF2 single point on a slab, with a search for lower electronic states, 3 runs (56 to 61 atoms): 19 to 284 s each on 16 vCPUs (AMD EPYC).", "r²SCAN+rVV10 single point on a slab, with a search for lower electronic states, 2 runs (56 to 61 atoms): 134 to 171 s each on 16 vCPUs (AMD EPYC, Intel Xeon).", "optB88-vdW single point on a slab, with a search for lower electronic states, 2 runs (56 to 61 atoms): 45 to 119 s each on 16 vCPUs (AMD EPYC, Intel Xeon).", "RPBE single point on a slab, with a search for lower electronic states, 2 runs (56 to 61 atoms): 33 to 65 s each on 16 vCPUs (Intel Xeon).", "rev-vdW-DF2 force constants of an adsorbate by finite differences in the DFT code (61 atoms): 402 s on 16 vCPUs (Intel Xeon)."]}